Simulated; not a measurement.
{"formula": "CsCaUCl6", "space_group": "P-31c", "property": "magnetic ground state among collinear orders", "method": {"name": "r²SCAN+U (U = 1 eV on uranium)", "program": "dft", "known_error": "On oxides and halides of Ce and uranium we have tested it on only two measured magnets, which are too few to give its error."}, "notes": ["The moments are spins alone, and a site's is that within a sphere whose radius is about 0.4 of its atom's shortest bond.", "The values with spin–orbit coupling rest on a further run, with no atom moved and the spins started along c. All the others leave it out. A small change in an actinide's spin doesn't show that the coupling matters little.", "The moments on uranium are the spins alone, without the orbital moment, which opposes the spin and is usually as large or larger. The real moments on uranium, and their order, may be quite different, or they may vanish.", "In our tests on UO₂, CeO₂ and CeF₃, the gap in r²SCAN+U was about 1 to 3 eV too narrow (against the measured gaps in Chen and Kaltsoyannis, J. Phys. Chem. C 126, 11426, 2022; Lukens et al., Chemical Science, 2023; and Itoh et al., Journal of Luminescence, 2009).", "With spin–orbit coupling a gap in r²SCAN+U is usually too narrow, so it needn't be nearer the real one than the gap without."], "caution": "Some of these results are doubtful; see the notes after them.", "structure": {"cell": {"a": 7.276, "c": 14.978}, "sites": [["Cs", "2b", 0, 0, 0], ["Ca", "2c", "1/3", "2/3", 0.25], ["U", "2d", "2/3", "1/3", 0.25], ["Cl", "12i", 0.0036, 0.3802, 0.146]], "relaxed_in": "r²SCAN+U (U = 1 eV on uranium)", "starting_structure": "a calculated one from the Alexandria database"}, "values": {"magnetic_order": "ferromagnetic", "kind_of_order_is_decided_in_this_method": false, "net_moment_μB_per_formula_unit": 3.0, "magnetisation_T": 0.1, "site_moments_μB": {"U": 2.72}, "with_spin_orbit": {"sizes_of_spin_moments_μB": {"U": 2.61}, "net_spin_moment_μB_per_formula_unit": 2.9}, "without_it_on_the_same_k_points": {"sizes_of_spin_moments_μB": {"U": 2.72}, "net_spin_moment_μB_per_formula_unit": 3.0}, "list_of_orders": [{"order": "parallel spins", "energy_meV_per_magnetic_atom": 0}, {"order": "spins opposed in none of the U–U pairs at 7.28 Å and half at 8.59 Å", "energy_meV_per_magnetic_atom": 0.0}, {"order": "spins opposed in none of the U–U pairs at 7.28 Å and all at 8.59 Å", "energy_meV_per_magnetic_atom": 0.0}, {"order": "spins opposed in 2/3 of the U–U pairs at 7.28 Å and 2/3 at 8.59 Å", "energy_meV_per_magnetic_atom": 0.1}]}, "ground_state": {"method": "r²SCAN+U", "program": "dft", "energy_above_hull_meV_per_atom": 41}, "notes_on_the_results": {"notes": ["By their coarse meshes of k-points, the list's energies can be several meV off.", "The magnetic order is undecided, since the lowest states are too close to rank with confidence. One of them has opposed spins and no net moment, and the values are for another. The spins lie 7.3 Å or more apart and hardly couple, so they would be paramagnetic at all but the lowest temperatures.", "This is the lowest state found from seven collinear starts. The list's distances and energies, per U, are from rougher runs with fewer k-points, on the structure relaxed from parallel spins. With the full k-points, and relaxed only where that promised a gain, the best other state (spins opposed in none of the pairs at 7.28 Å and all at 8.59 Å) lies within 0.1 meV per U of it. The list leaves out further states, from +0.1 up.", "The electrons with a U may settle in several states, and this is the lowest that a search found in this cell. A run that starts from free atoms' orbitals, with high parallel spins, ends instead in a metal. That lies 85 meV per atom above the lowest state that a search of the orbitals finds, with both on a starting guess that a learned potential had relaxed and DFT hadn't."]}}